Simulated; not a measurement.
{"formula": "Ca(BH4)2", "space_group": "P4_2/m", "property": "electric field gradients and quadrupole couplings", "method": {"name": "r²SCAN", "program": "dft", "known_error": "In our tests on 74 crystals, 83 quadrupole couplings of various elements lay typically 10% from the measured ones, and within 25% four times in five, though small ones can be far off."}, "notes": ["The gradients are for atoms at rest. Vzz is the tensor's principal value of largest size. A coupling is the size of eQVzz/h, for the isotope's tabulated quadrupole moment Q (Stone, IAEA, INDC(NDS)-0833, 2021). A site's number counts its element's sites in the structure's order.", "Our tests had no ²H.", "The remaining notes are on the crystal's structure and ground state.", "The gap in r²SCAN is typically 20 to 30% too narrow, by our tests."], "caution": "Some of these results are doubtful; see the notes after them.", "values": {"sites": {"Ca": {"Vzz_1e21_V_per_m2": 1.72, "asymmetry": 0.86, "isotope": "43Ca", "quadrupole_coupling_size_MHz": 1.69, "highest_NQR_line_MHz": 0.334}, "B": {"Vzz_1e21_V_per_m2": -0.149, "asymmetry": 0.17, "Vzz_axis": "at right angles to c", "isotope": "11B", "quadrupole_coupling_size_MHz": 0.146, "highest_NQR_line_MHz": 0.073}, "H1": {"Vzz_1e21_V_per_m2": 1.85, "asymmetry": 0.14, "isotope": "2H", "quadrupole_coupling_size_MHz": 0.128, "highest_NQR_line_MHz": 0.1}, "H2": {"Vzz_1e21_V_per_m2": 1.8, "asymmetry": 0.17, "isotope": "2H", "quadrupole_coupling_size_MHz": 0.125, "highest_NQR_line_MHz": 0.099}, "H3": {"Vzz_1e21_V_per_m2": 1.76, "asymmetry": 0.15, "isotope": "2H", "quadrupole_coupling_size_MHz": 0.122, "highest_NQR_line_MHz": 0.096}}}, "structure": {"cell": {"a": 6.686, "c": 4.373}, "sites": [["Ca", "2c", 0, 0.5, 0], ["B", "4j", 0.2794, 0.1844, 0], ["H", "4j", 0.0983, 0.1736, 0], ["H", "4j", 0.3336, 0.011, 0], ["H", "8k", 0.2731, 0.6596, 0.2742]], "relaxed_in": "r²SCAN", "starting_structure": "a calculated one from the Materials Project"}, "ground_state": {"method": "r²SCAN", "program": "dft", "energy_above_hull_meV_per_atom": 9, "magnetic_order": "none"}, "notes_on_the_results": {"notes": ["By Löwdin's projections, B's p orbital along the axis of Vzz holds 0.93 electrons, and the two across it 0.94 each on average. These counts move charge from anions to cations, so they compare only between sites with like neighbours, and to about 0.03 electron. In our tests an imbalance of under 0.2 electron followed the gradient poorly.", "Where the asymmetry is near 1, Vzz's sign and axis say little.", "The remaining notes are on the crystal's structure and ground state.", "The crystal lies 9 meV per atom above another structure of this formula, one from the Materials Project in space group Fddd."]}, "run_times": {"this_property": ["r²SCAN single point with electric field gradients (22 atoms, 192 k-points): 7 s on 4 vCPUs (AMD EPYC).", "r²SCAN single point (22 atoms, 192 k-points): 10 s on 4 vCPUs (AMD EPYC).", "Together these used 68 vCPU-seconds."]}}